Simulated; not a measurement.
{"film": "amorphous In–Ga–Zn oxide (In:Ga:Zn = 3:1:2)", "defect": "one added H", "series": "Added H atoms in amorphous In–Ga–Zn oxide (In:Ga:Zn = 3:1:2), from site to site", "method": "Plane-wave PAW DFT in our DFT code, at the one k-point (¼, ¼, ¼) and at the film's own fixed lattice. r²SCAN found the structures, with the middle of a smooth cutoff at 330 eV in the searches and then at 540 eV. HSE06, DD-PBE0 and HISS are single points at those structures, at 510 eV. DD-PBE0 has 1/ε∞ = 0.26 of exact exchange, by the film's calculated ε∞, and HISS is a double range-separated hybrid. An even number of electrons was relaxed without spin, and then tested for a lower magnetic state in r²SCAN, but in the hybrids only at saddles with a narrow gap. \"HSE06, relaxed\" is no single point, but has each structure converged again in HSE06. At each charge DFT relaxed starting structures about the site, and for a full shell that stayed there a learned potential proposed more. The lowest form at the site was taken, which needn't be the lowest in the cell. Where hops were searched, it then settled, step by step, into any lower minimum that it reaches with its electrons kept, either over less than 0.2 eV or, if that minimum is no hop away, by a way no higher than its lowest hop. Values are for the settled form unless they say otherwise. H was searched throughout one sphere, of radius 3.5 Å about an O, so its forms lie at different places. At +1 it's a hydroxyl. At −1 it was searched as H⁻ on metal, and separately as a hydroxyl beside two electrons that metals trap within 4.2 Å of the H, and a level takes the lower of those in each method unless it says otherwise. That second search mostly began by drawing two metals together as the O between them made way. It had no learned potential, hops or settling, so how fast its form arises is unknown, and charge 0 wasn't started from it. A hop moves an O or H by over 1.5 Å to another site, or changes what an H is bonded to. It keeps any trapped electrons at every minimum and saddle on its way, and in r²SCAN has a barrier back of at least 0.15 eV. Its barrier is r²SCAN's highest saddle over the start, with no zero-point energy or correction for images. Where it has several, those within 0.1 eV of that one were tested too, and some lower ones, as where its prefactor is large. Its rate adds the waiting time over any of them that lengthens the wait by a quarter or more in some method. An untested one may still be the slowest. A rate is along that one way, and counts no time in any minimum but the start. A hop's end may fall further. A single hop may be undone, so these aren't the activation energies of diffusion. Climbing-image nudged elastic bands (NEBs) ran towards the likeliest neighbouring minima. A saddle was sought at each hump, and any that converged was relaxed down both sides, until saddles, or NEBs with no hump, joined the two ends, or a few rounds had run. The lowest hops found are given, with each sort of end in turn. Rates are from harmonic transition-state theory with quantum modes and no thermal expansion, times Skodje and Truhlar's tunnelling factor for a parabolic barrier. A prefactor is one saddle's rate divided by exp(−barrier/kT), so it includes the zero-point energy, which the barrier leaves out. Every method's rate has r²SCAN's prefactor, in which any other mode within 15 cm⁻¹ of zero counts as 15. The modes are the whole cell's, at the lower cutoff. Structures and charges are r²SCAN's. In, Ga and Zn count as bonded to O within 2.65, 2.35 and 2.5 Å, and to H within 2.45, 2.2 and 2.25. A bond to O is broken or made if it passes that by 0.15 Å on both sides. Coordinates are in Å from the O, the vacant site, the H or the middle of two H.", "film's_making": "The film is modelled by 7 cubic, periodic and stoichiometric cells of 168 atoms, with no surface and no hydrogen of their own. A learned potential cooled each from a melt, at 10 K/ps from 1,900 to 700 K, at no pressure. 1 more of this film's cells was dropped for beginning to crystallise. r²SCAN relaxed the cells to zero pressure, though a cube keeps a shear stress of about 1 GPa, and aged them: it put a vacancy (neutral, and +2) or a proton at each O, or a hydride beside each metal atom, relaxed, undid that and relaxed again, and kept any form that was over 0.04 eV lower with no O–O or metal–metal bond. A wider search can still find lower ones. A sputtered or ALD film isn't made so, and its structure may differ.", "known_errors": "At 34 sites r²SCAN's search was repeated with twice the effort and another seed. Of their 50 lowest barriers, 37 stayed within 0.05 eV. The rest moved by a median of 24%, and three several-fold, mostly as the defect began in another form. At the full cutoff and with opposite finite differences, 12 hops' r²SCAN prefactors moved by 0.08 of a decade (root mean square; 20%), but the harmonic approximation itself wasn't tested. Converged again in cells eight times as large, in r²SCAN at the lower cutoff, 61 barriers moved by 0.10 eV (root mean square; 12% of their mean), and most where the defect rearranges the film widely. Nine more had saddles whose filled level lay over r²SCAN's conduction edge or within 0.3 eV of it, and at least four of those ionised. Even with their electrons kept at the defect, the nine fell by 25% on average (17% in HSE06 at those structures), and two by over 75%. At the same structures, 31 r²SCAN barriers differed in VASP by 0.05 eV (root mean square; 6%). Against the RPA at the same structures, 36 barriers of defects with H were on average 12% lower in r²SCAN, and 7 to 8% in HSE06 and DD-PBE0, while HISS's scattered by 12%. For 24 of bare vacancies, the root mean square difference was 5% in HSE06 and DD-PBE0, 10% in r²SCAN and 14% in HISS. ", "lab_check": "We found no measurement of single hops in a film, or of H⁻'s, so only H⁺'s long-range diffusion was tested. For H⁺ in crystalline In₂O₃, HSE06's diffusivity at 450 °C was 6 times the measured one, within our bar of 30 times, but its activation energy was 44% (0.21 eV) too high, which misses our bar of 25%. In amorphous InGaZnO₄, HSE06's diffusivity (a geometric mean of eight cells) was off from four measured ones by a factor of 12 (from the logarithms' root mean square), within the bar of 30, being about 12 times too low at 100 °C and 19 times too high at 400. Its activation energy was 54% (0.44 eV) over the slope through those four, which misses the bar of 25%, and the other methods' were 46 to 68% over. The search was widened after the first comparison, in which HSE06 had a factor of 14 and 61%. The four are from one study, by way of a later paper's figure, of films rich in H whose ratio we took to be 1:1:1, and don't lie on one line: deuterium's slope up to 200 °C is 0.89 eV, and H's from 300 °C is 1.29. In crystalline ZnO, where we set no bar as measured slopes disagree, HSE06's diffusivity at 300 °C was about 85 times two measured ones, which traps may lower. Models of films' anneals and transistors' drift that were built on like calculations have missed their tests against measurements.", "cell": {"atoms": "In36 Ga12 Zn24 O96", "side_Å": 12.86, "film's_density_g/cm³": 6.19}, "site": "cell 6, site 99, an O that was chosen at random, apart from its cell's others", "charges": [{"charge": "+1", "start": {"hydrogen_is": "a hydroxyl", "hydrogen": [{"nearest_O_Å": 0.976, "next_O_Å": 1.97, "between_those_O_Å": 2.82, "nearest_O's_metals": "Zn at 2.08 Å (5 O), In at 2.16 Å (6 O)", "Bader_charge_e": 0.57}]}, "search": "15 relaxations at neighbouring places, 26 NEBs and 30 saddles", "hops": [{"hop": "the proton moves to another O", "saddles_on_the_way": 1, "H_moves_Å": [1.4], "film's_change": {"furthest_move": "O by 0.31 Å"}, "saddle": {"its_unstable_mode_moves_most": "H", "hydrogen": [{"nearest_O_Å": 1.054, "next_O_Å": 1.48, "between_those_O_Å": 2.46, "nearest_O's_metals": "Ga at 1.86 Å (4 O), In at 2.13 Å (6 O)", "Bader_charge_e": 0.61}], "atoms_within_3.5_Å_of_the_moving_H_xyz": "H 0.00 0.00 0.00; O -1.01 -0.26 0.18; O 1.21 0.05 -0.85; In -1.10 0.08 -1.92; Ga -0.65 -1.87 1.04; O 0.65 1.46 1.86; In 2.29 1.17 0.54; Zn 1.33 -1.77 -1.60; O 0.96 -2.52 0.43; O -0.67 -1.20 2.79; O -0.53 -1.99 -2.40; Zn 1.04 0.00 3.05; O 0.04 1.67 -2.80; In -0.87 2.76 1.53; O -2.70 1.45 -1.59; O 2.71 -0.55 2.12; O -2.74 1.47 1.58", "imaginary_wavenumber_cm⁻¹": 135}, "end": {"hydrogen_is": "a hydroxyl", "hydrogen": [{"nearest_O_Å": 1.002, "next_O_Å": 1.69, "between_those_O_Å": 2.68, "nearest_O's_metals": "Ga at 1.88 Å (4 O), In at 2.16 Å (6 O)", "Bader_charge_e": 0.61}]}, "end_over_the_start_eV": {"r²SCAN": 0.11, "HSE06": 0.16, "DD-PBE0": 0.16, "HISS": 0.2, "HSE06, relaxed": 0.19}, "barrier_eV": {"r²SCAN": 0.48, "HSE06": 0.48, "DD-PBE0": 0.49, "HISS": 0.51, "HSE06, relaxed": 0.52}, "barrier's_range_across_methods": {"eV": 0.04, "percent_of_their_mean": 8}, "zero-point_change_eV": -0.06, "rates": {"100 °C": {"prefactor_THz": 23.0, "log10_of_the_rate_per_second": {"r²SCAN": 6.9, "HSE06": 6.8, "DD-PBE0": 6.8, "HISS": 6.4, "HSE06, relaxed": 6.4}, "range_in_decades": 0.5, "H's_rate_over_D's": 1.8}, "250 °C": {"prefactor_THz": 14.0, "log10_of_the_rate_per_second": {"r²SCAN": 8.5, "HSE06": 8.5, "DD-PBE0": 8.4, "HISS": 8.2, "HSE06, relaxed": 8.2}, "range_in_decades": 0.4, "H's_rate_over_D's": 1.5}, "400 °C": {"prefactor_THz": 11.0, "log10_of_the_rate_per_second": {"r²SCAN": 9.4, "HSE06": 9.4, "DD-PBE0": 9.4, "HISS": 9.2, "HSE06, relaxed": 9.2}, "range_in_decades": 0.3, "H's_rate_over_D's": 1.4}}}, {"hop": "the proton moves to another O", "saddles_on_the_way": 1, "H_moves_Å": [1.45], "film's_change": {"furthest_move": "O by 0.36 Å"}, "saddle": {"its_unstable_mode_moves_most": "H", "hydrogen": [{"nearest_O_Å": 1.191, "next_O_Å": 1.31, "between_those_O_Å": 2.43, "nearest_O's_metals": "Zn at 2.02 Å (4 O), In at 2.11 Å (5 O), In at 2.24 Å (6 O)", "Bader_charge_e": 0.59}], "atoms_within_3.5_Å_of_the_moving_H_xyz": "H 0.00 0.00 0.00; O 0.03 0.61 1.02; O 0.56 -0.45 -1.10; In 2.04 0.63 0.03; O -2.09 -0.99 -0.45; Ga -1.15 -2.31 0.38; Zn 0.61 -0.65 2.49; In -1.40 -0.43 -2.32; In -1.32 2.23 1.00; O 2.32 -1.06 1.58; O -1.09 -1.78 2.20; O 0.52 -3.02 -0.08; Zn 0.93 -2.30 -2.04; O 1.82 2.60 -0.91; O -1.17 2.97 -0.95; Zn -2.48 -0.37 2.34; O -3.14 0.95 1.11", "imaginary_wavenumber_cm⁻¹": 1130}, "end": {"hydrogen_is": "a hydroxyl", "hydrogen": [{"nearest_O_Å": 1.01, "next_O_Å": 1.69, "between_those_O_Å": 2.69, "nearest_O's_metals": "Zn at 2.10 Å (4 O), In at 2.15 Å (5 O), In at 2.28 Å (6 O)", "Bader_charge_e": 0.61}]}, "end_over_the_start_eV": {"r²SCAN": 0.23, "HSE06": 0.29, "DD-PBE0": 0.29, "HISS": 0.37, "HSE06, relaxed": 0.32}, "barrier_eV": {"r²SCAN": 0.65, "HSE06": 0.72, "DD-PBE0": 0.73, "HISS": 0.86, "HSE06, relaxed": 0.75}, "barrier's_range_across_methods": {"eV": 0.21, "percent_of_their_mean": 28}, "zero-point_change_eV": -0.14, "rates": {"100 °C": {"prefactor_THz": 560.0, "log10_of_the_rate_per_second": {"r²SCAN": 6.0, "HSE06": 5.1, "DD-PBE0": 4.9, "HISS": 3.2, "HSE06, relaxed": 4.6}, "range_in_decades": 2.8, "H's_rate_over_D's": 6.0}, "250 °C": {"prefactor_THz": 120.0, "log10_of_the_rate_per_second": {"r²SCAN": 7.8, "HSE06": 7.2, "DD-PBE0": 7.0, "HISS": 5.8, "HSE06, relaxed": 6.8}, "range_in_decades": 2.0, "H's_rate_over_D's": 3.3}, "400 °C": {"prefactor_THz": 55.0, "log10_of_the_rate_per_second": {"r²SCAN": 8.9, "HSE06": 8.4, "DD-PBE0": 8.3, "HISS": 7.3, "HSE06, relaxed": 8.1}, "range_in_decades": 1.6, "H's_rate_over_D's": 2.5}}}, {"hop": "the proton moves to another O", "saddles_on_the_way": 2, "H_moves_Å": [4.04], "film's_change": {"furthest_move": "O by 1.20 Å", "move_over_0.5_Å": "6 O and 1 In", "bonds_broken": "3 In–O and 2 Ga–O", "bonds_made": "4 In–O"}, "saddle": {"its_unstable_mode_moves_most": "O", "hydrogen": [{"nearest_O_Å": 0.996, "next_O_Å": 1.8, "between_those_O_Å": 2.75, "nearest_O's_metals": "Zn at 1.98 Å (4 O), In at 2.10 Å (5 O), Zn at 2.33 Å (5 O)", "Bader_charge_e": 0.6}], "moving_O's_metals": "In at 2.04 Å (5 O), In at 2.13 Å (6 O)", "atoms_within_3.5_Å_of_the_moving_O_xyz": "O 0.00 0.00 0.00; H 1.08 -0.47 1.36; In 0.88 1.77 0.52; In -1.61 -1.37 0.27; Ga -1.02 0.77 -2.13; O -0.64 2.36 -1.08; O -0.09 -2.72 -0.27; O 1.91 -0.79 1.81; O 2.66 0.94 -0.42; O -2.09 -0.75 -1.92; O -2.76 0.27 1.00; O -0.78 2.16 1.95; Zn 2.08 0.33 -2.22; In -2.21 2.20 0.43; O 0.42 0.43 -3.13; In 2.92 -1.37 0.07; O -1.40 -1.72 2.49; O 2.31 -1.67 -1.86; In -1.68 0.51 3.01", "imaginary_wavenumber_cm⁻¹": 136}, "end": {"hydrogen_is": "a hydroxyl", "hydrogen": [{"nearest_O_Å": 0.978, "next_O_Å": 1.79, "between_those_O_Å": 2.75, "nearest_O's_metals": "In at 2.07 Å (5 O), In at 2.19 Å (6 O)", "Bader_charge_e": 0.59}]}, "end_over_the_start_eV": {"r²SCAN": 0.62, "HSE06": 0.71, "DD-PBE0": 0.71, "HISS": 0.75, "HSE06, relaxed": 0.75}, "barrier_eV": {"r²SCAN": 1.34, "HSE06": 1.4, "DD-PBE0": 1.41, "HISS": 1.47, "HSE06, relaxed": 1.44}, "barrier's_range_across_methods": {"eV": 0.13, "percent_of_their_mean": 9}, "zero-point_change_eV": -0.06, "rates": {"100 °C": {"prefactor_THz": 120.0, "log10_of_the_rate_per_second": {"r²SCAN": -4.0, "HSE06": -4.8, "DD-PBE0": -4.9, "HISS": -5.8, "HSE06, relaxed": -5.4}, "range_in_decades": 1.8, "H's_rate_over_D's": 1.2}, "250 °C": {"prefactor_THz": 97.0, "log10_of_the_rate_per_second": {"r²SCAN": 1.1, "HSE06": 0.5, "DD-PBE0": 0.4, "HISS": -0.2, "HSE06, relaxed": 0.1}, "range_in_decades": 1.3, "H's_rate_over_D's": 1.2}, "400 °C": {"prefactor_THz": 86.0, "log10_of_the_rate_per_second": {"r²SCAN": 3.9, "HSE06": 3.5, "DD-PBE0": 3.4, "HISS": 2.9, "HSE06, relaxed": 3.1}, "range_in_decades": 1.0, "H's_rate_over_D's": 1.1}}}]}, {"charge": "−1", "start": {"hydrogen_is": "H on metal", "hydrogen": [{"nearest_O_Å": 2.371, "its_metals": "In at 1.74 Å (4 O)", "Bader_charge_e": -0.37}]}, "search": "22 relaxations at neighbouring places, 17 NEBs and 22 saddles", "ionising": "It can give electrons to the conduction band, as it becomes a hydroxyl. In r²SCAN the lowest such way found has its top 0.51 eV over the start. That is only an upper bound, and has no rate, since the band lies well over its true edge at this k-point.", "hops": [{"hop": "H moves among the metals", "saddles_on_the_way": 2, "at_the_highest": "a rearrangement on the way", "H_moves_Å": [1.56], "film's_change": {"furthest_move": "O by 1.19 Å", "move_over_0.5_Å": "4 O", "bonds_broken": "2 In–O and 1 Ga–O", "bonds_made": "2 In–O and 1 Ga–O"}, "saddle": {"its_unstable_mode_moves_most": "H", "hydrogen": [{"nearest_O_Å": 2.32, "its_metals": "Zn at 1.84 Å (4 O), In at 2.05 Å (5 O), In at 2.18 Å (5 O)", "Bader_charge_e": -0.46}], "atoms_within_3.5_Å_of_the_moving_H_xyz": "H 0.00 0.00 0.00; Zn 0.11 -1.30 1.30; In -1.93 -0.04 -0.69; In 1.45 0.32 -1.60; Zn -0.08 1.91 1.27; O 1.64 1.63 0.08; O -0.46 -0.45 -2.28; O -1.26 -2.05 0.03; O 0.20 0.24 2.47; O -1.51 2.08 -0.28; O 2.09 -1.47 1.18; Zn 2.93 0.31 0.89; In -0.21 -2.64 -1.68; O 1.86 -1.96 -1.72; O -2.68 -0.94 2.04", "imaginary_wavenumber_cm⁻¹": 86}, "end": {"hydrogen_is": "H on metal", "hydrogen": [{"nearest_O_Å": 2.375, "its_metals": "Zn at 1.77 Å (4 O), In at 1.78 Å (4 O)", "Bader_charge_e": -0.42}]}, "end_over_the_start_eV": {"r²SCAN": 0.17, "HSE06": 0.3, "DD-PBE0": 0.31, "HISS": 0.45, "HSE06, relaxed": 0.3}, "barrier_eV": {"r²SCAN": 0.33, "HSE06": 0.43, "DD-PBE0": 0.45, "HISS": 0.61, "HSE06, relaxed": 0.44}, "barrier's_range_across_methods": {"eV": 0.29, "percent_of_their_mean": 63}, "zero-point_change_eV": -0.05, "other_saddles_that_slow_it": [{"over_r²SCAN's_highest_eV": {"r²SCAN": 0.0, "HSE06": 0.01, "DD-PBE0": 0.01, "HISS": -0.02}, "imaginary_wavenumber_cm⁻¹": 122, "zero-point_change_eV": -0.03, "prefactor_THz": {"100 °C": 21.0, "250 °C": 19.0, "400 °C": 18.0}}], "rates": {"100 °C": {"prefactor_THz": 18.0, "log10_of_the_rate_per_second": {"r²SCAN": 8.6, "HSE06": 7.1, "DD-PBE0": 6.9, "HISS": 4.8, "HSE06, relaxed": 7.1}, "range_in_decades": 3.8, "H's_rate_over_D's": 1.0}, "250 °C": {"prefactor_THz": 14.0, "log10_of_the_rate_per_second": {"r²SCAN": 9.8, "HSE06": 8.7, "DD-PBE0": 8.5, "HISS": 7.1, "HSE06, relaxed": 8.7}, "range_in_decades": 2.7, "H's_rate_over_D's": 1.0}, "400 °C": {"prefactor_THz": 12.0, "log10_of_the_rate_per_second": {"r²SCAN": 10.4, "HSE06": 9.6, "DD-PBE0": 9.5, "HISS": 8.3, "HSE06, relaxed": 9.6}, "range_in_decades": 2.1, "H's_rate_over_D's": 1.0}}, "notes": ["Its rates, and H's over D's (in r²SCAN), count the other saddle given too, while the barrier and the prefactor beside them are those of r²SCAN's highest alone. A height over it is from single points at both saddles, as the search left them, with spin tested only at a narrow gap. Relaxed HSE06 takes HSE06's."]}, {"hop": "H moves among the metals", "saddles_on_the_way": 1, "H_moves_Å": [3.83], "film's_change": {"furthest_move": "O by 1.19 Å", "move_over_0.5_Å": "1 O and 1 Zn", "bonds_broken": "1 In–O and 1 Zn–O", "bonds_made": "1 In–O"}, "saddle": {"its_unstable_mode_moves_most": "H", "hydrogen": [{"nearest_O_Å": 2.277, "its_metals": "In at 1.76 Å (5 O)", "Bader_charge_e": -0.34}], "atoms_within_3.5_Å_of_the_moving_H_xyz": "H 0.00 0.00 0.00; In 1.14 -1.34 0.09; O 0.17 2.27 -0.14; Zn -1.72 1.71 0.37; O -1.90 0.24 1.60; O -0.92 -2.29 -0.38; O 1.95 -0.48 -1.66; O 1.33 -0.04 2.28; In 1.28 1.55 -1.89; In 1.50 1.97 1.52; O 2.76 1.55 -0.08; In -2.43 -1.77 1.06; Zn -0.49 0.22 3.21", "imaginary_wavenumber_cm⁻¹": 200}, "end": {"hydrogen_is": "H on metal", "hydrogen": [{"nearest_O_Å": 2.572, "its_metals": "Zn at 1.67 Å (3 O), Zn at 1.77 Å (4 O)", "Bader_charge_e": -0.46}]}, "end_over_the_start_eV": {"r²SCAN": -0.52, "HSE06": -0.44, "DD-PBE0": -0.43, "HISS": -0.36, "HSE06, relaxed": -0.44}, "barrier_eV": {"r²SCAN": 0.84, "HSE06": 0.92, "DD-PBE0": 0.93, "HISS": 1.06, "HSE06, relaxed": 0.92}, "barrier's_range_across_methods": {"eV": 0.22, "percent_of_their_mean": 24}, "zero-point_change_eV": -0.03, "rates": {"100 °C": {"prefactor_THz": 39.0, "log10_of_the_rate_per_second": {"r²SCAN": 2.3, "HSE06": 1.2, "DD-PBE0": 1.0, "HISS": -0.8, "HSE06, relaxed": 1.1}, "range_in_decades": 3.0, "H's_rate_over_D's": 1.1}, "250 °C": {"prefactor_THz": 34.0, "log10_of_the_rate_per_second": {"r²SCAN": 5.5, "HSE06": 4.7, "DD-PBE0": 4.5, "HISS": 3.3, "HSE06, relaxed": 4.6}, "range_in_decades": 2.2, "H's_rate_over_D's": 1.1}, "400 °C": {"prefactor_THz": 32.0, "log10_of_the_rate_per_second": {"r²SCAN": 7.2, "HSE06": 6.6, "DD-PBE0": 6.5, "HISS": 5.6, "HSE06, relaxed": 6.6}, "range_in_decades": 1.7, "H's_rate_over_D's": 1.1}}}]}], "note_on_the_runs": "A run of rough relaxations has up to four, with the time of all and the steps of the longest.", "run_times": ["rough r²SCAN relaxations of a search, in our DFT code, 11 runs (169 atoms): 157 to 708 s each on 8 vCPUs (AMD EPYC).", "rough r²SCAN bands, with their saddles and descents, in our DFT code, 43 runs (169 atoms): 128 to 2,641 s each on 8 vCPUs (AMD EPYC, Intel Xeon).", "r²SCAN saddle search and single point, in our DFT code, 6 runs (169 atoms): 224 to 345 s each on 8 vCPUs (AMD EPYC).", "single points in HSE06, DD-PBE0, HISS, with the search for lower states, in our DFT code, 10 runs (169 atoms): 39 to 58 s each on one H200.", "HSE06 saddle search and single point, in our DFT code, 5 runs (169 atoms): 27 to 37 s each on one H200.", "r²SCAN relaxation and single point, in our DFT code, 5 runs (169 atoms): 216 to 266 s each on 8 vCPUs (AMD EPYC).", "HSE06 relaxation and single point, in our DFT code, 4 runs (169 atoms): 23 to 30 s each on one H200.", "the whole cell's rough r²SCAN force constants, by finite differences, in our DFT code, 7 runs (169 atoms): 170 to 215 s each on one H200.", "HSE06 relaxation and single point, in our DFT code (169 atoms): 23 s on one H100.", "the whole cell's rough r²SCAN force constants, by finite differences, in our DFT code (169 atoms): 183 s on one H100.", "single points in r²SCAN, HSE06, DD-PBE0, HISS, with the search for lower states, in our DFT code, 2 runs (169 atoms): 41 to 45 s each on one H100."]}